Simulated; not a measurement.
{"formula": "Y3MgAgAu2In2", "space_group": "Amm2", "property": "Bader charges", "method": {"name": "r²SCAN, with Bader's analysis of the density", "program": "our DFT code", "known_error": "In our tests on over 100 crystals, our DFT code's and VASP's mean charges of an element differed by 0.01 e in the median, and by about 0.3 e at most, in perchlorates, where our DFT code's match a calculation with all the electrons."}, "notes": ["A Bader charge is not an oxidation state: in a salt it's usually smaller, and in an alloy it also counts how the atoms share the space.", "Our own script averages the atoms' charges, and gives any maximum of the density on a bond between two like atoms of a non-metal or metalloid to those atoms.", "Electrons between the atoms, as in an electride, count as an atom's unless the density has a maximum there.", "The values leave out spin–orbit coupling."], "structure": {"cell": {"a": 3.929, "b": 13.546, "c": 7.717}, "sites": [["Y", "2a", 0, 0, 0], ["Y", "4d", 0, 0.2065, 0.3839], ["Mg", "2b", 0.5, 0, 0.336], ["Ag", "2a", 0, 0, 0.5836], ["Au", "4e", 0.5, 0.1622, 0.0944], ["In", "4e", 0.5, 0.1297, 0.7144]], "relaxed_in": "r²SCAN", "starting_structure": "a calculated one from the Open Quantum Materials Database"}, "values": {"mean_charges_e": {"Y": 1.7, "Mg": 1.42, "Ag": -1.56, "Au": -2.13, "In": -0.35}, "mean_basin_volumes_Å3": {"Y": 16.5, "Mg": 7.6, "Ag": 29.1, "Au": 33.7, "In": 25.8}}, "ground_state": {"method": "r²SCAN", "program": "our DFT code", "energy_above_hull_meV_per_atom": 0, "magnetic_order": "none"}, "run_times": {"this_property": ["Our DFT code, r²SCAN single point with Bader charges (9 atoms, 480 k-points): 57 s on 4 vCPUs (AMD EPYC)."]}}